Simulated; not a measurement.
{"formula": "Mo2C", "space_group": "P-31m", "property": "dilute substitutional solute", "of": {"solute": "B", "on_the_site_of": "C"}, "method": {"name": "r²SCAN supercell, relaxed in a fixed cell and corrected for its strain", "program": "dft", "known_error": "In pure non-magnetic metals, plain r²SCAN missed 22 measured heats of solution by 0.13 eV on average and up to 0.5, 32 changes of volume by 0.6 Å³ and up to 3.8, with transition metals' the worst, and 18 bindings with a vacancy by 0.07 eV and up to 0.2, and all three heats at saturation were 0.3 to 0.7 eV too high; no compound was checked."}, "notes": ["One atom of B took the place of one of C in a supercell of 72 atoms that repeats every 9.5 Å, and the atoms were relaxed in the fixed cell. Each of two unlike sites was calculated.", "An element's sites are numbered in the order in which the structure lists them."], "values": {"replaces": "C", "site": ["C", "2d", "1/3", "2/3", 0.5], "heat_of_solution_from_its_element_eV": -0.52, "chemical_potential_of_the_replaced_atom_for_that_heat_from_its_element_eV": -0.34, "heat_of_solution_at_saturation_eV": 0.53, "change_of_volume_Å3_per_solute_atom": 1.6}, "structure": {"cell": {"a": 5.214, "c": 4.756}, "sites": [["Mo", "6k", 0.3333, 0, 0.2485], ["C", "1a", 0, 0, 0], ["C", "2d", "1/3", "2/3", 0.5]], "relaxed_in": "r²SCAN", "starting_structure": "a calculated one from the Open Quantum Materials Database"}, "ground_state": {"method": "r²SCAN", "program": "dft", "energy_above_hull_meV_per_atom": 19, "magnetic_order": "none"}, "notes_on_the_results": {"notes": ["Its heat of solution on C2 is −0.52 eV, counted from α-rhombohedral B (space group R-3m), so dissolving it gives off heat. That is for the growth of the host that favours the solute most, with a chemical potential, counted from the element at 0 K, of −0.34 eV for C, in equilibrium with elemental Mo. The heat would be −0.30 eV on C1. At saturation the heat on C2 is 0.53 eV, with chemical potentials, counted from the elements at 0 K, of −1.05 eV for B and −0.34 eV for C, in equilibrium with elemental Mo and solid MoB from the Materials Project. The higher the heat at saturation, the less dissolves there. The other elements' sites weren't calculated, and may be cheaper.", "With the B on C2, relaxing moves the nearest atoms: 6 Mo by 0.03 Å outwards. The B stays on the site, and as nearest neighbours has 6 Mo at 2.14 Å. By the cell's stress and the host's bulk modulus, each atom of B would swell the crystal by 1.6 Å³, or 13% of a mean atom's volume. This state has no moments, and no run started with one on the solute.", "On C1 the B would change the volume by +1.9 Å³, and has 6 Mo at 2.13 Å.", "No site between the atoms was calculated. Each cell was relaxed again after the B had been pushed 0.3 Å off its place, so that no symmetry could hold it. That gained no more than 0.02 eV. A lower form may still have been missed. Zero-point motion and the entropy of vibrations are left out.", "The remaining notes are on the crystal's structure and ground state.", "The crystal lies 19 meV per atom above another structure of this formula, one from the Materials Project in space group Pbcn."]}, "run_times": {"this_property": ["Choice of a supercell: 2 s on 16 vCPUs (AMD EPYC).", "r²SCAN single point, 2 runs (9 atoms, 1,536 k-points): 3 s each on one H100 GPU.", "r²SCAN single point, 5 runs: from 9 s (9 atoms, 1,536 k-points) to 2.8 min (72 atoms, 192 k-points) on 16 vCPUs, summing to 7.1 min.", "r²SCAN relaxation in a fixed cell, 6 runs (72 atoms, 3×3×3 k-mesh): from 26 s (4 steps) to 2.6 min (6 steps) on 16 vCPUs (AMD EPYC), summing to 8.1 min.", "Together these used 4.1 vCPU-hours and 5 s of an H100.", "Its runs, timed or not, include those on the perfect crystal, but not any shared ones behind its elements' energies and its competing phases."]}}